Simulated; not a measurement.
{"formula": "TaPtAl", "space_group": "F-43m", "property": "large polarons", "method": {"name": "r²SCAN, by Fröhlich's model and Feynman's solution of it, from the band masses, the Born charges and the vibrations at Γ", "program": "dft", "known_error": "In our tests on six simple semiconductors and halides, the electrons' coupling lay within 20% of the value that follows from measurements in five (listed by Devreese, arXiv:cond-mat/0004497) and was half of it in CuCl (whose measured phonon we took from memory), and holes, edges of d or f bands and compounds of Pb, Bi or Po weren't tested."}, "notes": ["Spin–orbit coupling is left out. Where an edge is made of the levels of Ta or Pt, other than s levels, it can change that carrier's mass severalfold, and the other values change with the mass.", "Masses are in electron masses, at the polar phonons' energy from each band edge, and α is the Fröhlich coupling. The model leaves out short-range forces, which can trap a carrier whatever its α.", "The remaining notes are on the crystal's structure and ground state.", "In an intermetallic compound, boride, carbide or silicide of a transition metal, the gap in r²SCAN can be too wide as well as too narrow.", "With spin–orbit coupling a gap in r²SCAN is usually too narrow, so it needn't be nearer the real one than the gap without."], "caution": "Some of these results are doubtful; see the notes after them.", "structure": {"cell": {"a": 6.035}, "sites": [["Ta", "4a", 0, 0, 0], ["Pt", "4c", 0.25, 0.25, 0.25], ["Al", "4b", 0.5, 0.5, 0.5]], "relaxed_in": "r²SCAN", "starting_structure": "a calculated one from the Alexandria database"}, "values": {"electron_frohlich_coupling": 0.127, "electron_polaron_binding_meV": 3.5, "electron_polaron_mass_m_e": 0.19, "hole_frohlich_coupling": 0.187, "hole_polaron_binding_meV": 5.1, "hole_polaron_mass_m_e": 0.3, "mean_longitudinal_polar_phonon_meV": 27}, "ground_state": {"method": "r²SCAN", "program": "dft", "energy_above_hull_meV_per_atom": 26, "magnetic_order": "none"}, "notes_on_the_results": {"notes": ["ε∞ is 19.64 and ε₀ is 25.9, and 1/ε∞ − 1/ε₀, as a mean over directions, is 0.0123. The longitudinal polar modes that screen most lie between 25 and 37 meV.", "Electrons, at X: the conductivity mass is 0.19, and α uses ⟨√m⟩² = 0.21. Summed over the polar modes, α is 0.13, and with a mean phonon of 27 meV the length √(ħ/2mω) is 25.7 Å. The polaron is bound by 3.5 meV, and its mass is 0.19. With the band's anisotropy, the coupling adds to the polaron's mass, to first order, as α = 0.15 would in a round band. By direction and band, the masses run from about 0.13 to 0.82 or more, so one mass stands for them only roughly.", "Holes, at X: the conductivity mass is 0.29, and α uses ⟨√m⟩² = 0.46, over 2 bands. Summed over the polar modes, α is 0.19, and with a mean phonon of 27 meV the length √(ħ/2mω) is 17.4 Å. The polaron is bound by 5.1 meV, and its mass is 0.30. With the band's anisotropy, the coupling adds to the polaron's mass, to first order, as α = 0.28 would in a round band. By direction and band, the masses run from about 0.10 to 9.9 or more, so one mass stands for them only roughly.", "Each band within 0.12 eV of an edge is calculated out to 0.4 Å⁻¹ from it, and interpolated smoothly between the calculated directions. The conductivity mass is from the carriers' mean squared speed in those bands, by Boltzmann's weights. Their kT is set to two fifths of the phonons' energy, so that a parabolic band's current would be carried at that energy.", "For the coupling and the range of masses, a band is taken as a parabola in each direction, which understates α and the polaron's mass where it flattens further out. Where it doesn't reach the phonons' energy, the parabola is fitted where it comes nearest to that, and is rough. In the coupling, a split-off band counts by its Boltzmann factor at 300 K, or is left out if it's over 0.04 eV away and flat in some direction. A polaron's mass is the conductivity mass times the factor that Feynman's whole solution gives for the ellipsoid that best fits its band.", "With so narrow a calculated gap, ε∞ and a light band's mass can be far off, and the polarons' values with them."]}, "run_times": {"this_property": ["r²SCAN DFPT Γ-point phonons, permittivity and Born charges with their ground state (3 atoms, 432 k-points, 19×19×19 k-mesh for the density and further k-points of its own for the field's response): 1.9 min on 4 vCPUs (AMD EPYC).", "r²SCAN single point with band energies (3 atoms, 432 k-points, bands at 56 k-points): 5 s on 4 vCPUs (AMD EPYC).", "r²SCAN single point with band energies (3 atoms, 432 k-points, bands at 169 k-points): 8 s on 4 vCPUs (Intel Xeon).", "Together these used 8.3 vCPU-minutes."]}}